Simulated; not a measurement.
{"property": "hyperfine couplings of a paramagnetic defect, as ESR and ENDOR would see them", "host": "orthorhombic Si₂N₂O", "formula": "Si2N2O", "defect": "Al on a site of Si next to P on a site of Si", "symbol": "Al_Si–P_Si", "charge": -1, "spin_S": "1/2", "method": "Every coupling is calculated by DFT, and not measured, in the plane-wave PAW program VASP 6.6.1 (a patched build), with the tensors as in Szász, Hornos, Marsman and Gali (Phys. Rev. B 88, 075202). Each is under its method's name: the screened hybrid HSE06; DD-PBE0, an unscreened hybrid with a share of 1/ε∞ = 0.311 of exact exchange (with ε∞ from r²SCAN in our DFT code); the meta-GGA r²SCAN; or the GGA PBEsol. With less exact exchange a trapped carrier tends to spread further. The cell has 160 sites, on r²SCAN's lattice from our DFT code, with the Γ point alone, a cutoff of 400 eV and the PAW files Al_GW, N, O, P_GW and Si_GW. The starting structure and the spin came from an earlier search over sites, shapes and spins, in r²SCAN and HSE06 in our DFT code. HSE06 relaxed it at that spin, aiming at forces under 0.05 eV/Å. Each method was then made self-consistent at that one structure and spin, from HSE06's orbitals. The contact term includes VASP's perturbative term for the core's polarisation at N and O, which VASP finds with a GGA's potential in every method. It leaves out the frozen core's polarisation at Al, P and Si. The calculation is scalar-relativistic, with no spin–orbit coupling, and so has no g shift and no orbital term. It has no vibrations either. Nuclear spins, moments and abundances are from EasySpin's table, after Stone (IAEA INDC(NDS)-0658 and 0650).", "lab_check": "For nuclei other than transition-metal guests' own, the method passed its check against 73 measured couplings of 45 centres: HSE06's median error in a coupling's size was 7%, with 65 within 30%. DD-PBE0's was 7%, r²SCAN's 10% and PBEsol's 19%. HSE06's median error in 16 measured quadrupole couplings' sizes was 8%, and 58 of 71 centres had the point group of their source's model. Signs weren't checked, and many of the measured values were read from abstracts or from others' tables. Another 8 measured centres have no finished calculation.", "known_error": "In tests in HSE06 on a few centres, the largest coupling of the atom with the most spin changed by up to 7% in a cell twice as large (5 centres, in SiC, AlN, Si₃N₄ and HfO₂), by up to 3% with a higher cutoff and finer grids (9 centres), and by under 1% when relaxed further (10). In the first two of those tests, weaker couplings changed by up to 11% and 6%. All of those were at the Γ point. For five more centres in smaller cells of InGaZnO₄, In₂O₃ and ZnO, three of them at a mean-value point, the higher cutoff and finer grids changed none by over 4%. In narrower gaps the spin reaches further, and the errors are larger: for Se⁺ in Si, in PBEsol, 512 sites on a mesh changed the nearest Si's coupling by about 20%, and a weaker one by over a factor of two. Each PAW file was tested on a few small radicals or free ions, against all-electron X2C in PySCF in the same functional, with the coupling's operator by our own code. Each isotope below has VASP's error in a for the worst test with s-like spin, and for the worst with pure p or d spin, whose a comes from polarisation alone, where there was such a test. Those errors are percentages of the all-electron HSE06 value, and a positive one lies on the side away from zero. With p or d spin, much of r²SCAN's and PBEsol's difference from HSE06 in a is this error in the core's treatment, so b and the atoms' spins compare the functionals more fairly. The field gradients weren't tested in that way. Quadrupole couplings of B, Zn, Ga, Ge and In may be somewhat off. Searching 61 defects again, with three times the random moves, found a lower state at 7 of their 183 stable charges (4%).", "definitions": "Couplings are for H = S·A·I, with the state's whole spin S, and include the sign of the isotope's magnetic moment. The isotropic part a is the contact term. The axial part b is half of the dipolar principal value of largest size, so an axial tensor has a + 2b along its axis and a − b across it. At g = 2, 28.0 MHz splits a line by 1 mT. Vzz is the electric field gradient's principal value of largest size, and η is |Vxx − Vyy|/|Vzz|. In the methods other than HSE06, b and Vzz are from the principal values whose axes lie nearest to HSE06's. An atom's spin is the net spin, in electrons, of all the space that is nearer to it than to any other atom, so a vacancy's is shared among its neighbours. The parts by angular momentum are those within its PAW sphere, which misses much of a diffuse orbital and can take in some of a neighbour's. Places are in Å from the defect's middle. They and the axes are in the Cartesian frame of the primitive cell below. A small v is a vacancy.", "notes": ["In the search this charge was never the lowest, at any Fermi level in the gap, so it would be seen only out of equilibrium, as after light or irradiation.", "The quadrupole coupling of Al may be somewhat too small, through its PAW file."], "structure_in_HSE06": {"in_words": "One P lies on a 4-fold site of Si, with 1 O at 1.61 Å and 3 N at 1.71 to 1.89 Å. One Al lies on a 4-fold site of Si, with 1 O at 1.78 Å and 3 N at 1.82 to 1.84 Å. Those two atoms are 2.90 Å apart.", "atoms_as_element_x_y_z_spin": ["P -1.45 0.02 -0.02 0.44", "Al 1.45 -0.02 0.02 0.00", "O -0.11 0.25 0.83 0.19", "N -2.55 1.14 0.67 0.03", "N -1.96 -1.49 0.66 0.01", "N 2.54 1.25 0.73 0.00", "N 1.90 -1.65 0.73 0.00", "N 1.79 -0.16 -1.78 0.01", "N -2.18 -0.29 -1.74 0.22"]}, "spin_on_all_atoms_by_element": {"HSE06": {"Al": 0.0, "N": 0.3, "O": 0.21, "P": 0.44, "Si": 0.05}, "DD-PBE0": {"Al": 0.0, "N": 0.3, "O": 0.21, "P": 0.45, "Si": 0.05}, "r²SCAN": {"Al": 0.0, "N": 0.3, "O": 0.21, "P": 0.44, "Si": 0.05}, "PBEsol": {"Al": 0.0, "N": 0.31, "O": 0.21, "P": 0.41, "Si": 0.06}}, "isotopes": {"³¹P": {"I": "1/2", "γ/2π_MHz/T": 17.251, "natural_abundance_percent": 100.0, "tests_on_radicals": {"with s-like spin": {"all_electron_a_in_HSE06_MHz": 1159, "VASP's_error_percent": {"HSE06": 2, "r²SCAN": -4, "PBEsol": 3}}, "with pure p spin": {"all_electron_a_in_HSE06_MHz": 131, "VASP's_error_percent": {"HSE06": 14, "r²SCAN": -21, "PBEsol": 31}}, "VASP's_error_in_b_in_HSE06_percent": -1}}, "²⁷Al": {"I": "5/2", "γ/2π_MHz/T": 11.103, "Q_barn": 0.1466, "natural_abundance_percent": 100.0, "tests_on_radicals": {"with s-like spin": {"all_electron_a_in_HSE06_MHz": 640, "VASP's_error_percent": {"HSE06": -1, "r²SCAN": -5, "PBEsol": 0}}, "with pure p spin": {"all_electron_a_in_HSE06_MHz": -118, "VASP's_error_percent": {"HSE06": 4, "r²SCAN": 11, "PBEsol": -4}}, "VASP's_error_in_b_in_HSE06_percent": 0}}, "¹⁷O": {"I": "5/2", "γ/2π_MHz/T": -5.774, "Q_barn": -0.0256, "natural_abundance_percent": 0.038, "tests_on_radicals": {"with s-like spin": {"all_electron_a_in_HSE06_MHz": -275, "VASP's_error_percent": {"HSE06": 3, "r²SCAN": 15, "PBEsol": 6}}, "with pure p spin": {"all_electron_a_in_HSE06_MHz": -58.8, "VASP's_error_percent": {"HSE06": 5, "r²SCAN": 69, "PBEsol": 19}}, "VASP's_error_in_b_in_HSE06_percent": 2}}, "¹⁴N": {"I": "1", "γ/2π_MHz/T": 3.078, "Q_barn": 0.02044, "natural_abundance_percent": 99.632, "tests_on_radicals": {"with s-like spin": {"all_electron_a_in_HSE06_MHz": 127, "VASP's_error_percent": {"HSE06": 2, "r²SCAN": 13, "PBEsol": 5}}, "with pure p spin": {"all_electron_a_in_HSE06_MHz": 26.2, "VASP's_error_percent": {"HSE06": 6, "r²SCAN": 67, "PBEsol": 22}}, "VASP's_error_in_b_in_HSE06_percent": 3}}, "²⁹Si": {"I": "1/2", "γ/2π_MHz/T": -8.465, "natural_abundance_percent": 4.6832, "tests_on_radicals": {"with s-like spin": {"all_electron_a_in_HSE06_MHz": -416, "VASP's_error_percent": {"HSE06": 1, "r²SCAN": -5, "PBEsol": 2}}, "with pure p spin": {"all_electron_a_in_HSE06_MHz": -145, "VASP's_error_percent": {"HSE06": 3, "r²SCAN": -15, "PBEsol": 8}}, "VASP's_error_in_b_in_HSE06_percent": -1}}}, "about_the_shells": "No symmetry was imposed on the runs. The approximate point group has those of the crystal's operations that keep the nearby atoms within 0.07 Å (0.2 Å in a flexible network, if its bonds match), and the main spins and their couplings within 15%, in HSE06 or on a mesh if one was run. Spins and tensors are averaged over it, since the supercell and its k-point often have less symmetry than the defect. Where they split like nuclei by more than that, the group found is too low. A shell is the nuclei of one element that lie about as far from the defect's middle and whose principal values match within about 5% of the largest, by symmetry or by chance. Its values are their mean, and its place, neighbours and axis are those of one of them. Only the defect's own atoms, those with the most spin and the most strongly coupled are given, and none that lies nearly as close to the defect's image in the next cell. The values are for one frozen structure, whose spin can be gathered on fewer atoms than ESR finds. A real centre that hops or tunnels between like distortions shows their average, and one on another of the host's sites may differ.", "approximate_point_group": "C1", "shells": [{"nucleus": "³¹P", "count": 1, "role": "the defect's own and the one with the most spin in HSE06", "place_Å": "-1.45 0.02 -0.02", "neighbours": "1 O at 1.61 Å and 3 N at 1.71 to 1.89 Å", "spin_on_each_atom": {"HSE06": 0.441, "DD-PBE0": 0.446, "r²SCAN": 0.442, "PBEsol": 0.412}, "spin_in_its_sphere_in_HSE06": {"s": 0.126, "p": 0.149, "d": 0.036}, "isotropic_a_MHz": {"HSE06": 2836, "DD-PBE0": 2853, "r²SCAN": 2834, "PBEsol": 2730}, "axial_b_MHz": {"HSE06": 118, "DD-PBE0": 122, "r²SCAN": 116, "PBEsol": 101}, "principal_values_in_HSE06_MHz": [3072, 2740, 2695], "axis_of_b_in_HSE06": "-0.51 -0.26 0.82"}, {"nucleus": "²⁷Al", "count": 1, "role": "the defect's own", "place_Å": "1.45 -0.02 0.02", "from_the_nearest_atom_with_the_most_spin_Å": 2.9, "neighbours": "1 O at 1.78 Å and 3 N at 1.82 to 1.84 Å", "spin_on_each_atom": {"HSE06": 0.002, "DD-PBE0": 0.001, "r²SCAN": 0.001, "PBEsol": 0.004}, "spin_in_its_sphere_in_HSE06": {"s": -0.001, "p": -0.002}, "isotropic_a_MHz": {"HSE06": -9.88, "DD-PBE0": -10.4, "r²SCAN": -8.97, "PBEsol": -7.75}, "axial_b_MHz": {"HSE06": 0.34, "DD-PBE0": 0.31, "r²SCAN": 0.3, "PBEsol": 0.45}, "principal_values_in_HSE06_MHz": [-10.4, -9.99, -9.21], "axis_of_b_in_HSE06": "0.99 -0.06 -0.10", "quadrupole_coupling_eQVzz/h_MHz": {"HSE06": 6.07, "DD-PBE0": 6.13, "r²SCAN": 5.82, "PBEsol": 5.87}, "η_in_HSE06": 0.19}, {"nucleus": "¹⁷O", "count": 1, "place_Å": "-0.11 0.25 0.83", "from_the_nearest_atom_with_the_most_spin_Å": 1.61, "neighbours": "1 P at 1.61 Å and 1 Al at 1.78 Å", "spin_on_each_atom": {"HSE06": 0.186, "DD-PBE0": 0.187, "r²SCAN": 0.186, "PBEsol": 0.183}, "spin_in_its_sphere_in_HSE06": {"s": 0.01, "p": 0.144}, "isotropic_a_MHz": {"HSE06": -84.2, "DD-PBE0": -86.9, "r²SCAN": -94.5, "PBEsol": -75.2}, "core's_part_of_a_in_HSE06_MHz": 25.4, "axial_b_MHz": {"HSE06": -32.5, "DD-PBE0": -32.8, "r²SCAN": -32.7, "PBEsol": -30.4}, "principal_values_in_HSE06_MHz": [-149, -53.5, -49.9], "axis_of_b_in_HSE06": "0.30 -0.01 0.95", "quadrupole_coupling_eQVzz/h_MHz": {"HSE06": -4.85, "DD-PBE0": -4.91, "r²SCAN": -4.64, "PBEsol": -4.51}, "η_in_HSE06": 0.59}, {"nucleus": "¹⁴N", "count": 1, "place_Å": "-2.18 -0.29 -1.74", "from_the_nearest_atom_with_the_most_spin_Å": 1.89, "neighbours": "2 Si at 1.69 to 1.70 Å and 1 P at 1.89 Å", "spin_on_each_atom": {"HSE06": 0.224, "DD-PBE0": 0.226, "r²SCAN": 0.221, "PBEsol": 0.215}, "spin_in_its_sphere_in_HSE06": {"s": 0.032, "p": 0.131}, "isotropic_a_MHz": {"HSE06": 95.2, "DD-PBE0": 96.6, "r²SCAN": 98.9, "PBEsol": 89.3}, "core's_part_of_a_in_HSE06_MHz": -8.73, "axial_b_MHz": {"HSE06": 10.2, "DD-PBE0": 10.3, "r²SCAN": 10.2, "PBEsol": 9.43}, "principal_values_in_HSE06_MHz": [116, 85.3, 84.8], "axis_of_b_in_HSE06": "0.70 0.32 0.64", "quadrupole_coupling_eQVzz/h_MHz": {"HSE06": -2.46, "DD-PBE0": -2.48, "r²SCAN": -2.36, "PBEsol": -2.27}, "η_in_HSE06": 0.58}, {"nucleus": "²⁹Si", "count": 1, "place_Å": "-2.91 1.03 2.37", "from_the_nearest_atom_with_the_most_spin_Å": 2.98, "neighbours": "1 O at 1.62 Å and 3 N at 1.71 to 1.73 Å", "spin_on_each_atom": {"HSE06": 0.008, "DD-PBE0": 0.007, "r²SCAN": 0.008, "PBEsol": 0.009}, "spin_in_its_sphere_in_HSE06": {"s": 0.002, "p": 0.003, "d": 0.001}, "isotropic_a_MHz": {"HSE06": -16.9, "DD-PBE0": -16.2, "r²SCAN": -18.1, "PBEsol": -20.0}, "axial_b_MHz": {"HSE06": -1.28, "DD-PBE0": -1.25, "r²SCAN": -1.34, "PBEsol": -1.4}, "principal_values_in_HSE06_MHz": [-19.5, -15.9, -15.5], "axis_of_b_in_HSE06": "0.27 -0.18 0.95"}, {"nucleus": "¹⁴N", "count": 1, "place_Å": "-2.55 1.14 0.67", "from_the_nearest_atom_with_the_most_spin_Å": 1.71, "neighbours": "1 P at 1.71 Å and 2 Si at 1.73 to 1.74 Å", "spin_on_each_atom": {"HSE06": 0.031, "DD-PBE0": 0.03, "r²SCAN": 0.03, "PBEsol": 0.034}, "spin_in_its_sphere_in_HSE06": {"s": 0.005, "p": 0.013}, "isotropic_a_MHz": {"HSE06": 14.7, "DD-PBE0": 14.2, "r²SCAN": 16.4, "PBEsol": 17.0}, "core's_part_of_a_in_HSE06_MHz": -0.84, "axial_b_MHz": {"HSE06": 1.41, "DD-PBE0": 1.42, "r²SCAN": 1.36, "PBEsol": 1.4}, "principal_values_in_HSE06_MHz": [17.6, 13.4, 13.2], "axis_of_b_in_HSE06": "0.88 -0.16 -0.44", "quadrupole_coupling_eQVzz/h_MHz": {"HSE06": -3.08, "DD-PBE0": -3.11, "r²SCAN": -3.0, "PBEsol": -2.89}, "η_in_HSE06": 0.57}, {"nucleus": "²⁹Si", "count": 1, "place_Å": "-1.66 -1.71 -2.50", "from_the_nearest_atom_with_the_most_spin_Å": 3.03, "neighbours": "1 O at 1.62 Å and 3 N at 1.70 to 1.72 Å", "spin_on_each_atom": {"HSE06": 0.011, "DD-PBE0": 0.011, "r²SCAN": 0.011, "PBEsol": 0.014}, "spin_in_its_sphere_in_HSE06": {"s": -0.001, "p": 0.002, "d": 0.004}, "isotropic_a_MHz": {"HSE06": 7.7, "DD-PBE0": 8.34, "r²SCAN": 7.69, "PBEsol": 5.38}, "axial_b_MHz": {"HSE06": -1.53, "DD-PBE0": -1.49, "r²SCAN": -1.58, "PBEsol": -1.66}, "principal_values_in_HSE06_MHz": [9.66, 8.78, 4.64], "axis_of_b_in_HSE06": "0.94 -0.30 0.18"}, {"nucleus": "¹⁷O", "count": 1, "place_Å": "-4.54 0.78 -2.26", "from_the_nearest_atom_with_the_most_spin_Å": 3.88, "neighbours": "2 Si at 1.61 to 1.62 Å", "spin_on_each_atom": {"HSE06": 0.007, "DD-PBE0": 0.006, "r²SCAN": 0.008, "PBEsol": 0.009}, "spin_in_its_sphere_in_HSE06": {"s": 0.001, "p": 0.003}, "isotropic_a_MHz": {"HSE06": -8.07, "DD-PBE0": -7.66, "r²SCAN": -9.71, "PBEsol": -10.3}, "core's_part_of_a_in_HSE06_MHz": 0.34, "axial_b_MHz": {"HSE06": -0.72, "DD-PBE0": -0.71, "r²SCAN": -0.83, "PBEsol": -0.76}, "principal_values_in_HSE06_MHz": [-9.5, -7.5, -7.21], "axis_of_b_in_HSE06": "-0.65 0.73 0.21", "quadrupole_coupling_eQVzz/h_MHz": {"HSE06": -5.24, "DD-PBE0": -5.28, "r²SCAN": -4.99, "PBEsol": -4.93}, "η_in_HSE06": 0.14}], "agreement_between_methods": {"about": "Each is against HSE06. The overlap is 1 − Σ|s − s′|/Σ(|s| + |s′|) over all atoms, and is 1 where their spins are the same. The counts and the mean are over the shells above that have a principal value of 5 MHz or more in HSE06, and the mean is of the changes' sizes, in the principal value whose axis lies nearest to that of HSE06's largest.", "DD-PBE0": {"overlap_of_the_atoms'_spins": 0.99, "shells_with_the_same_sign_of_a": "8 of 8", "same_strongest_shell": true, "mean_change_in_the_largest_principal_value_percent": 3}, "r²SCAN": {"overlap_of_the_atoms'_spins": 0.99, "shells_with_the_same_sign_of_a": "8 of 8", "same_strongest_shell": true, "mean_change_in_the_largest_principal_value_percent": 7}, "PBEsol": {"overlap_of_the_atoms'_spins": 0.96, "shells_with_the_same_sign_of_a": "8 of 8", "same_strongest_shell": true, "mean_change_in_the_largest_principal_value_percent": 14}}, "host_crystal": {"space_group": "Cmc2_1", "primitive_cell_Å": ["0.0000 0.0000 4.8559", "4.4423 2.7505 0.0000", "-4.4423 2.7505 0.0000"], "supercell_matrix": [[-2, 2, 1], [-2, -2, -1], [0, -2, 1]], "nearest_image_Å": 13.5}, "run_times": ["a rough start in PBEsol or PBEsol+U, an HSE06 relaxation, and the couplings in HSE06 and then in the three other methods, in VASP (160 atoms): 6,914 s on 16 vCPUs (AMD EPYC)."]}